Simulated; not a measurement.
{"formula": "Al8O5(BO4)(BO3)3", "space_group": "C2/m", "property": "refractive index and optical absorption", "method": {"name": "r²SCAN by independent particles, moved to HSE06's gap, without excitons, local fields, phonons or spin–orbit coupling", "program": "dft", "known_error": "In our tests on 54 crystals with direct gaps over 1.2 eV, it missed the refractive index measured below the gap by 3% on average, while Abbe numbers were about a quarter too high, and absorption near the edge was often only half the measured."}, "notes": ["The onsets share the error of HSE06's gap. In our tests on 19 crystals other than halides to which it gave over 6 eV, HSE06 missed the measured gap, mostly an edge of absorption, by 0.65 eV on average, and was usually too narrow.", "The remaining notes are on the crystal's structure and ground state.", "The gap in r²SCAN is typically 20 to 30% too narrow, by our tests."], "values": {"refractive_index_at_long_wavelengths": 1.59, "electronic_permittivity": 2.52, "refractive_index_at_589_nm": 1.6, "refractive_index_at_589_nm_by_polarisation": {"at 31° from a": 1.58, "at 30° from c": 1.6, "along b": 1.61}, "birefringence_at_long_wavelengths": 0.031, "birefringence_at_589_nm": 0.032, "abbe_number": 87, "onset_of_direct_absorption_at_1_per_μm_eV": 7.48, "onset_above_band_gap_eV": 1.29, "onset_of_direct_absorption_at_10_per_μm_eV": 8.9, "direct_absorption_at_589_nm_per_μm": 0, "efficiency_of_an_ideal_solar_cell_0.5_μm_thick_by_direct_absorption_percent": 0.0}, "structure": {"cell": {"a": 14.753, "b": 5.536, "c": 15.057, "beta": 91.1}, "sites": [["Al", "4e", 0.25, 0.25, 0], ["Al", "4f", 0.25, 0.25, 0.5], ["Al", "4i", 0.0694, 0, 0.0687], ["Al", "4i", 0.1704, 0, 0.3442], ["Al", "4i", 0.3062, 0, 0.1583], ["Al", "4i", 0.362, 0, 0.3371], ["Al", "8j", 0.0014, 0.2439, 0.7554], ["B", "4i", 0.1115, 0, 0.6127], ["B", "4i", 0.1234, 0, 0.8827], ["B", "4i", 0.3726, 0, 0.6304], ["B", "4i", 0.3986, 0, 0.8963], ["O", "4i", 0.0565, 0, 0.9512], ["O", "4i", 0.0703, 0, 0.2835], ["O", "4i", 0.0734, 0, 0.7992], ["O", "4i", 0.1798, 0, 0.5516], ["O", "4i", 0.1962, 0, 0.0622], ["O", "4i", 0.2591, 0, 0.2674], ["O", "4i", 0.2902, 0, 0.4329], ["O", "4i", 0.3328, 0, 0.9584], ["O", "4i", 0.4193, 0, 0.2239], ["O", "4i", 0.4334, 0, 0.6994], ["O", "8j", 0.0656, 0.2843, 0.1355], ["O", "8j", 0.0789, 0.2174, 0.6435], ["O", "8j", 0.1604, 0.286, 0.4045], ["O", "8j", 0.1813, 0.2162, 0.8937]], "relaxed_in": "r²SCAN", "starting_structure": "a calculated one from the Open Quantum Materials Database"}, "ground_state": {"method": "r²SCAN", "program": "dft", "energy_above_hull_meV_per_atom": 0, "magnetic_order": "none"}, "notes_on_the_results": {"notes": ["Every transition is moved up by 1.19 eV, which makes the least direct gap 6.20 eV, as in HSE06. That is also its band gap, to within 0.02 eV.", "The transition across r²SCAN's least direct gap, at Γ, is forbidden or nearly so: its Kane energy 2|p|²/m is under 0.01 eV. The first transition at that point whose mean Kane energy is 1 eV or more lies 2.10 eV higher.", "Direct absorption that is under 1 per μm, but can still matter in a thick piece, begins at the least direct gap of 6.20 eV.", "Some polarisation reaches 1 per μm at 6.98 eV, and at 7.65 eV all of them do, a spread of 0.67 eV. The first polarisation lies at 29° from a and the last along b, 90° apart. In between, the strongest absorption falls back to 1.2 per μm, at 7.43 eV."]}, "run_times": {"this_property": ["HSE06 single point with band energies (60 atoms, 12 k-points, bands at 3 k-points): 40 s on 16 vCPUs (AMD EPYC).", "r²SCAN single point with independent-particle optics (60 atoms, 30 k-points, 291 bands, k·p interpolation between the k-points): 48 s on 16 vCPUs (AMD EPYC).", "r²SCAN single point with independent-particle optics (60 atoms, 30 k-points, 1 k-point for the optics, 99 empty bands): 30 s on 16 vCPUs (AMD EPYC).", "Together these used 31 vCPU-minutes."]}}